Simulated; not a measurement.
{"formula": "Co8NiSi4B2", "space_group": "I-42m", "property": "electric field gradients and quadrupole couplings", "method": {"name": "r²SCAN", "program": "our DFT code", "known_error": "In our tests on 74 crystals, none a known magnet or with a U, 83 quadrupole couplings lay typically 10% from the measured ones, but small ones can be far off, and in four salts with nearly degenerate d orbitals Fe's Mössbauer splittings were mostly 1.6 to 3 times too large."}, "notes": ["The gradients are for atoms at rest. Vzz is the tensor's principal value of largest size. A coupling is the size of eQVzz/h, for the isotope's tabulated quadrupole moment Q (Stone, IAEA, INDC(NDS)-0833, 2021).", "The gradient at Ni is less sure than the known error says. In our repeats of gradients over 0.3 × 10²¹ V/m² that passed our other checks, our DFT code's and VASP's sizes differed by over a quarter at 17 of 48 sites of Ni and 12 of 44 of Ir, against 4% of all others.", "The gradients are those of the magnetic state, whose order, uneven filling of the orbitals or slight distortion can give a site a gradient or an asymmetry that the structure's symmetry forbids. Where it makes a site's atoms differ, the largest is given. An NQR line leaves out the hyperfine field of that order, which would split it.", "The remaining notes are on the crystal's structure and ground state.", "r²SCAN puts the magnetic metals Cr, Fe and Co too low in energy beside many of their compounds, so one that has been made can seem unstable, most of all where that element is among its competing phases.", "r²SCAN can give a metal moments that are too large, or that the real one lacks, and can choose the wrong order."], "caution": "Some of these results are doubtful; see the notes after them.", "structure": {"cell": {"a": 8.487, "c": 4.173}, "sites": [["Co", "16j", 0.0767, 0.294, 0.2438], ["Ni", "2a", 0, 0, 0], ["Si", "8i", 0.1575, 0.1575, 0.705], ["B", "4c", 0, 0.5, 0]], "relaxed_in": "r²SCAN", "starting_structure": "a calculated one, made by putting other elements into a structure from the Materials Project or the Crystallography Open Database and relaxing it with the learned potential PET-OMat"}, "values": {"sites": {"Co": {"Vzz_1e21_V_per_m2": 2.6, "asymmetry": 0.85, "isotope": "59Co", "quadrupole_coupling_size_MHz": 26.4, "highest_NQR_line_MHz": 5.23}, "Ni": {"Vzz_1e21_V_per_m2": -4.02, "asymmetry": 0.0, "isotope": "61Ni", "quadrupole_coupling_size_MHz": 15.8, "highest_NQR_line_MHz": 7.88}, "Si": {"Vzz_1e21_V_per_m2": 3.9, "asymmetry": 0.34}, "B": {"Vzz_1e21_V_per_m2": 0.72, "asymmetry": 0.49, "Vzz_axis": "along c (towards a neighbouring B)", "isotope": "11B", "quadrupole_coupling_size_MHz": 0.708, "highest_NQR_line_MHz": 0.368}}}, "ground_state": {"method": "r²SCAN", "program": "our DFT code", "energy_above_hull_meV_per_atom": 2, "magnetic_order": "ferromagnetic"}, "notes_on_the_results": {"notes": ["By Löwdin's projections, B's p orbital along the axis of Vzz holds 0.81 electrons, and the two across it 1.00 each on average. These counts move charge from anions to cations, so they compare only between sites with like neighbours, and to about 0.03 electron. In our tests an imbalance of under 0.2 electron followed the gradient poorly.", "At Co, Ni and Si, a coarser mesh of k-points may change the gradient by up to a quarter, or by 0.04 × 10²¹ V/m² where it is small.", "Where the asymmetry is near 1, Vzz's sign and axis say little."]}, "run_times": {"this_property": ["Our DFT code, r²SCAN single point with electric field gradients, 2 runs (15 atoms, spin-polarised): 66 s (648 k-points) and 88 s (1,215 k-points) on 16 vCPUs (AMD EPYC).", "Our DFT code, r²SCAN single point (15 atoms, 648 k-points, spin-polarised): 66 s on 16 vCPUs (AMD EPYC).", "Together these used 59 vCPU-minutes."]}}